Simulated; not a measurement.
{"formula": "Rb2AsI5", "space_group": "I4mm", "property": "band gap", "method": {"name": "HSE06, without phonons or spin–orbit coupling, but for the values that name the coupling", "program": "dft", "known_error": "In our tests on 150 semiconductors to which it gave 1 to 4 eV, HSE06 missed the measured gap by 0.3 eV on average, and was up to about 1 eV too narrow in ionic ones."}, "notes": ["HSE06's band edges were sought on its k-mesh, at points where the ground state's bands lie at or near their edges, and where its own levels pointed to a narrower gap. So a place that symmetry doesn't fix is usually taken from those bands, and is only rough.", "The change that spin–orbit coupling makes to the gap is from HSE06 made self-consistent with it.", "In our tests on 16 gaps under 4 eV, HSE06 with the coupling was 0.2 eV narrower than measured on average, and it can be 1 eV narrower in an ionic crystal.", "Coordinates of k are in the reciprocal axes of the conventional cell."], "structure": {"cell": {"a": 8.454, "c": 9.993}, "sites": [["Rb", "4b", 0, 0.5, 0], ["As", "2a", 0, 0, 0.2319], ["I", "2a", 0, 0, 0.9761], ["I", "8c", 0.2401, 0.2401, 0.2507]], "relaxed_in": "r²SCAN+rVV10", "starting_structure": "a calculated one from the Alexandria database"}, "values": {"band_gap_eV": 2.61, "gap_type": "indirect", "valence_top_at": "near k = (0.61, 0.39, 0.01)", "conduction_bottom_at": "zone-boundary point k = (0.5, 0, 0.5)", "least_direct_gap_eV": 2.77, "least_direct_gap_at": "zone-boundary point k = (0.5, 0, 0.5)", "band_gap_with_spin_orbit_eV": 2.39, "least_direct_gap_with_spin_orbit_eV": 2.57}, "ground_state": {"method": "r²SCAN+rVV10", "program": "dft", "energy_above_hull_meV_per_atom": 41, "band_gap_eV": 2.13, "band_gap_with_spin_orbit_eV": 1.92, "magnetic_order": "none"}, "run_times": {"this_property": ["HSE06 single point with band energies, 2 runs (8 atoms): 13 s (16 k-points, bands at 3 k-points) and 24 s (3×3×3 k-mesh, bands at 5 k-points) on 16 vCPUs (AMD EPYC).", "HSE06+SOC single point with band energies (8 atoms, 16 k-points, bands at 3 k-points): 89 s on 16 vCPUs (AMD EPYC).", "Together these used 34 vCPU-minutes."]}}